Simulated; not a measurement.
{"title": "The residual resistivity of TiSi2 (C49) with vacancies on sites of Si, 12.1 for each 100 of all its sites, which is 18% of its Si sites", "composition, at.%": {"Ti": 37.9, "Si": 62.1}, "the perfect crystal": "TiSi2 (C49), Cmcm (63)", "series": ["The residual resistivity of TiSi2 (C49) with vacancies on sites of Si", "The residual resistivity of TiSi2 (C49) with defects, about 12 for each 100 of all the crystal's sites", "The residual resistivity of silicides with vacancies on sites of Si, about 12 for each 100 of all the crystal's sites"], "method": "The Kubo–Greenwood formula, summed by our own script on the levels and velocities of plane-wave PAW DFT in VASP 6.6.1, in r²SCAN, PBEsol and LDA, all on structures that PBEsol relaxed at 400 eV on 2×2×2 k-points. Each method has one self-consistent run on each cell, on 8 other inequivalent k-points, at 400 eV, with a Gaussian smearing of 0.1 eV and the PBE PAW datasets Si and Ti_pv. The runs have no spin, and no moments were tried. A periodic cell conducts perfectly by itself, so each one's conductivity, as a mean over directions, was summed with an added scattering rate η of 0.1 to 0.5 eV (a Lorentzian's half width), and fitted to 1/(ρ + aη) + cη. The result is the cells' mean ρ, and the extrapolation is our own. The atoms are at rest, so it leaves out phonons, as well as grain boundaries, surfaces, spin–orbit coupling and localisation beyond the cell.", "structures found by": "Three supercells of different shapes each had 66 Ti and 132 Si sites. In each, 24 random Si atoms were taken out. Each cell was shaken and relaxed on the learned potential PET-MAD, and PBEsol then relaxed its atoms and its cell. The disorder is frozen in, and wasn't annealed. We didn't calculate whether the crystal would hold so much, or would hold it in this form, so a real film may instead have other defects, clusters or a second phase.", "our tests": "We compared about 680 of our results with about 3 defects for each 100 sites, in PBEsol, with the dilute limit by another method and program, which they needn't match exactly. In hosts with ample carriers, about 530 defects with no spin gave a median of 0.99 times that limit, with four fifths between 0.78 and 1.22 times, and all between 0.3 and 2.5. Another 70 weak scatterers, whose limit is under 5 µΩ·cm, gave 0.8 to 2.3 times, and 34 that were run with spin 0.2 to 1.9. In semimetals and other hosts with few carriers, 46 gave 0.1 to 3.3 times. That leaves out the cases that we call unresolved and ten whose guests lay in another place, and no larger amount was compared. The functionals share these errors, so their spread is no bound on them.", "lab check": "This method narrowly passed its lab check on crystals. r²SCAN (or PBEsol, for three with moments) was off by a factor of 1.32 on average, where our limit for passing is 1.35, against the measured residual resistivities of 21 crystals with 2 to 26% of vacancies or solutes. It gave 0.6 to 1.3 times the measured value, but 3.5 times for one nitride whose perfect crystal is unstable. It put in the right order all ten pairs that differ only in amount, and whose measured values differ by over 20%. None had interstitials or exchanged atoms, and none was of NiAl, TiN, Ru, Mo, Rh or Ir.", "results": {"r²SCAN": {"the residual resistivity, in µΩ·cm": 173, "the same from each cell alone, µΩ·cm": [167, 172, 181], "the same from η of 0.2 to 0.6 eV, µΩ·cm": 178, "the same for the perfect crystal, which should give zero, µΩ·cm": 7.4, "states at the Fermi level, per eV and atom": 0.51, "the perfect crystal's states there": 0.24}, "PBEsol": {"the residual resistivity, in µΩ·cm": 167, "the same from each cell alone, µΩ·cm": [161, 164, 177], "the same from η of 0.2 to 0.6 eV, µΩ·cm": 171, "the same for the perfect crystal, which should give zero, µΩ·cm": 8.8, "states at the Fermi level, per eV and atom": 0.57, "the perfect crystal's states there": 0.26}, "LDA": {"the residual resistivity, in µΩ·cm": 168, "the same from each cell alone, µΩ·cm": [161, 165, 178], "the same from η of 0.2 to 0.6 eV, µΩ·cm": 172, "the same for the perfect crystal, which should give zero, µΩ·cm": 9.2, "states at the Fermi level, per eV and atom": 0.58, "the perfect crystal's states there": 0.26}}, "the methods' range, as % of their mean": 4, "the resistivity over the number of defects for each 100 of all the sites, µΩ·cm": {"r²SCAN": 14, "PBEsol": 14, "LDA": 14}, "each element's rough share of the states at the Fermi level within the atoms' spheres, in r²SCAN, %": {"Ti": 87, "Si": 13}, "the relaxed cells, in PBEsol": {"density, g/cm³": 3.85, "the perfect crystal's density, g/cm³": 4.13, "swelling over the perfect crystal with as many sites, % by volume (unsure by 0.5 points or more)": -3.3, "the largest principal strain of any cell against the perfect crystal, at equal volumes, % (unsure by up to 2 points)": 1.4, "rms move of the atoms from their sites, Å": 0.19, "shortest and typical distance from an atom of the first element to the nearest of the second, Å": {"Ti–Ti": [2.91, 3.14], "Ti–Si": [2.46, 2.51], "Si–Si": [2.31, 2.44]}}, "the first cell": {"vectors, Å": [[1.735, -6.62, -10.498], [13.95, -0.019, 3.523], [0.036, -13.193, 6.975]], "atoms, Å": [["Si", 3.44, -7.24, -8.0], ["Si", 3.51, -16.51, -0.91], ["Si", 1.79, -3.31, 0.85], ["Si", 3.48, -7.39, -4.36], ["Si", 3.48, -5.8, -6.14], ["Si", 3.55, -3.26, -4.28], ["Si", 3.48, -9.92, -6.17], ["Si", 3.47, -7.41, -0.86], ["Si", 3.45, -5.73, -2.6], ["Si", 3.47, -9.93, -2.6], ["Si", 3.45, -7.47, 2.65], ["Si", 3.5, -5.76, 0.89], ["Si", 3.59, -3.29, 2.58], ["Si", 3.51, -9.92, 0.88], ["Si", 5.25, -14.11, -4.4], ["Si", 5.21, -12.44, -6.12], ["Si", 5.24, -9.9, -4.38], ["Si", 5.25, -14.04, -0.87], ["Si", 5.21, -12.43, -2.63], ["Si", 5.33, -9.92, -0.87], ["Si", 5.25, -16.52, -2.68], ["Si", 5.27, -12.57, 0.95], ["Si", 5.21, -9.92, 2.69], ["Si", 5.27, -16.47, 0.87], ["Si", 5.31, -14.14, 6.08], ["Si", 5.21, -12.5, 4.32], ["Si", 5.27, -9.87, 6.02], ["Si", 5.26, -3.28, -2.43], ["Si", 6.97, -7.44, -7.88], ["Si", 5.26, -12.43, 7.83], ["Si", 7.07, -16.49, -0.87], ["Si", 5.29, -3.33, 0.71], ["Si", 7.0, -7.46, -4.37], ["Si", 7.04, -5.81, -6.13], ["Si", 7.0, -16.46, 2.66], ["Si", 7.09, -9.94, -6.04], ["Si", 7.0, -7.41, -0.85], ["Si", 6.98, -5.75, -2.61], ["Si", 7.11, -9.93, -2.71], ["Si", 7.04, -7.41, 2.68], ["Si", 7.01, -5.74, 0.9], ["Si", 7.01, -3.29, 2.58], ["Si", 7.06, -9.93, 0.97], ["Si", 7.06, -5.91, 4.58], ["Si", 7.1, -9.87, 4.31], ["Si", 8.84, -13.93, -0.98], ["Si", 8.84, -12.57, -2.92], ["Si", 8.82, -9.89, -0.87], ["Si", 8.76, -16.47, -2.72], ["Si", 8.84, -14.07, 2.55], ["Si", 8.83, -12.31, 0.84], ["Si", 8.9, -16.5, 0.91], ["Si", 8.75, -14.13, 6.06], ["Si", 8.84, -12.41, 4.34], ["Si", 8.82, -9.87, 6.12], ["Si", 8.75, -3.3, -2.63], ["Si", 10.48, -7.28, -7.8], ["Si", 8.84, -12.42, 7.8], ["Si", 10.55, -16.48, -0.95], ["Si", 8.79, -3.32, 0.89], ["Si", 10.48, -7.29, -4.46], ["Si", 10.29, -9.97, -5.93], ["Si", 10.51, -7.43, -0.83], ["Si", 10.49, -5.76, -2.63], ["Si", 10.51, -3.29, -0.9], ["Si", 10.21, -9.96, -2.96], ["Si", 10.45, -7.25, 2.82], ["Si", 10.48, -5.77, 0.97], ["Si", 10.45, -9.98, 0.96], ["Si", 12.21, -9.92, -4.38], ["Si", 10.21, -9.97, 4.1], ["Si", 10.61, -9.93, 7.8], ["Si", 12.24, -12.5, 0.77], ["Si", 12.22, -9.97, 2.73], ["Si", 12.15, -16.51, 0.91], ["Si", 12.25, -13.81, 6.05], ["Si", 12.19, -0.71, 2.55], ["Si", 13.92, -16.46, -0.83], ["Si", 12.12, -3.33, 0.97], ["Si", 13.94, -6.0, -6.05], ["Si", 13.89, -16.5, 2.7], ["Si", 12.17, -3.38, 4.38], ["Si", 13.87, -7.52, -0.87], ["Si", 13.9, -5.97, -2.67], ["Si", 13.9, -3.3, -0.79], ["Si", 13.89, -9.94, -2.62], ["Si", 13.9, -7.49, 2.72], ["Si", 13.92, -5.88, 0.9], ["Si", 13.95, -3.31, 2.66], ["Si", 13.83, -10.0, 0.83], ["Si", 13.88, -6.07, 4.59], ["Si", 1.68, -9.92, -7.91], ["Si", 13.88, -10.0, 4.58], ["Si", 1.67, -14.02, -4.38], ["Si", 1.68, -12.59, -6.27], ["Si", 1.71, -9.9, -4.4], ["Si", 13.82, -9.86, 7.81], ["Si", 1.7, -14.02, -0.88], ["Si", 1.71, -12.38, -2.62], ["Si", 1.65, -9.92, -0.85], ["Si", 1.74, -16.53, -2.65], ["Si", 1.82, -13.89, 2.69], ["Si", 1.7, -12.39, 0.89], ["Si", 1.77, -9.91, 2.7], ["Si", 1.74, -16.52, 0.88], ["Si", 1.76, -13.7, 6.16], ["Si", 3.47, -16.54, -4.44], ["Si", 1.77, -3.34, -2.59], ["Ti", 1.76, -5.27, 2.63], ["Ti", 3.47, -14.52, -2.64], ["Ti", 3.45, -11.88, -4.4], ["Ti", 3.45, -14.55, 0.86], ["Ti", 3.49, -11.87, -0.85], ["Ti", 3.48, -14.51, 4.4], ["Ti", 3.49, -11.87, 2.56], ["Ti", 3.49, -1.33, 0.88], ["Ti", 3.5, -11.85, 6.14], ["Ti", 5.21, -7.95, -6.15], ["Ti", 5.3, -18.44, -0.89], ["Ti", 5.24, -7.94, -2.61], ["Ti", 5.25, -5.29, -4.39], ["Ti", 5.25, -7.92, 0.9], ["Ti", 5.23, -5.34, -0.87], ["Ti", 5.27, -7.9, 4.37], ["Ti", 5.28, -5.29, 2.69], ["Ti", 7.0, -14.52, -2.63], ["Ti", 6.91, -11.92, -4.38], ["Ti", 7.09, -14.52, 0.81], ["Ti", 7.05, -11.88, -0.93], ["Ti", 7.04, -14.46, 4.27], ["Ti", 7.03, -11.92, 2.62], ["Ti", 7.02, -1.32, 0.92], ["Ti", 7.04, -11.87, 6.09], ["Ti", 8.71, -7.93, -6.16], ["Ti", 8.79, -18.45, -0.94], ["Ti", 8.75, -7.88, -2.59], ["Ti", 8.72, -5.26, -4.35], ["Ti", 8.75, -7.92, 0.9], ["Ti", 8.76, -5.3, -0.84], ["Ti", 8.74, -7.87, 4.55], ["Ti", 8.71, -5.26, 2.71], ["Ti", 10.68, -14.49, -2.71], ["Ti", 10.78, -12.05, -4.4], ["Ti", 10.56, -14.46, 0.73], ["Ti", 10.56, -11.83, -1.04], ["Ti", 10.56, -14.55, 4.36], ["Ti", 10.59, -12.01, 2.59], ["Ti", 10.47, -1.3, 0.84], ["Ti", 10.59, -11.84, 6.05], ["Ti", 12.22, -8.01, -6.13], ["Ti", 12.27, -18.48, -0.88], ["Ti", 12.14, -8.0, -2.65], ["Ti", 12.22, -5.32, -4.41], ["Ti", 12.17, -7.98, 0.99], ["Ti", 12.21, -5.28, -0.83], ["Ti", 12.13, -8.06, 4.53], ["Ti", 12.27, -5.32, 2.71], ["Ti", 13.8, -14.41, -2.58], ["Ti", 13.78, -12.0, -4.32], ["Ti", 13.87, -14.53, 0.92], ["Ti", 13.94, -11.93, -0.92], ["Ti", 14.0, -14.56, 4.44], ["Ti", 13.91, -11.92, 2.66], ["Ti", 14.02, -14.52, 7.91], ["Ti", 13.98, -11.97, 6.28], ["Ti", 15.64, -7.98, -6.15], ["Ti", 13.93, -11.87, 9.58], ["Ti", 1.75, -7.94, -6.13], ["Ti", 1.71, -5.26, -7.87], ["Ti", 1.71, -7.96, -2.62], ["Ti", 1.71, -5.3, -4.39], ["Ti", 1.74, -7.97, 0.88], ["Ti", 1.64, -5.33, -0.81], ["Ti", 1.68, -7.9, 4.39]]}, "run_times": ["relaxations with the learned potential PET-MAD, and not DFT, 4 runs (174 to 198 atoms): 32 to 505 s each on 4 vCPUs (AMD EPYC, Intel Xeon).", "PBEsol relaxation, in VASP, 7 runs (174 to 198 atoms): 1,616 to 3,680 s each on 32 vCPUs (AMD EPYC, Intel Xeon).", "r²SCAN single point with optical matrix elements, in VASP, 6 runs (174 to 198 atoms): 1,621 to 2,884 s each on 32 vCPUs (AMD EPYC, Intel Xeon).", "PBEsol single point with optical matrix elements, in VASP, 6 runs (174 to 198 atoms): 1,127 to 1,845 s each on 32 vCPUs (AMD EPYC, Intel Xeon).", "LDA single point with optical matrix elements, in VASP, 6 runs (174 to 198 atoms): 1,025 to 3,062 s each on 32 vCPUs (AMD EPYC, Intel Xeon)."]}